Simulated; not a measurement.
{"formula": "Y3In3HfSe8", "space_group": "R-3m", "property": "band gap under pressure", "method": {"name": "r²SCAN+rVV10, from cells of slightly less and more volume with the shape and atoms relaxed, at 0 K", "program": "dft", "known_error": "In our tests of r²SCAN on nine mostly stiff crystals without moments, the gap's dE/d ln V was on average 1.0 eV from the measured one and its dE/dP 7 meV per GPa, though a soft crystal's error per GPa can be many times that."}, "notes": ["The slopes leave out spin–orbit coupling, which can change them."], "caution": "The crystal's structure or ground state is in some doubt; see the notes after the results.", "values": {"gap_slope_with_pressure_meV_per_GPa": -183, "gap_slope_with_log_volume_eV": 6.75, "least_direct_gap_slope_with_log_volume_eV": 6.75, "hydrostatic_bulk_modulus_GPa": 36.9}, "structure": {"cell": {"a": 8.061, "c": 23.005}, "sites": [["Y", "9d", 0.5, 0, 0.5], ["In", "9e", 0.5, 0, 0], ["Hf", "3b", 0, 0, 0.5], ["Se", "6c", 0, 0, 0.2371], ["Se", "18h", 0.1578, 0.8422, 0.5682]], "relaxed_in": "r²SCAN+rVV10", "starting_structure": "a calculated one from the Alexandria database"}, "ground_state": {"method": "r²SCAN+rVV10", "program": "dft", "energy_above_hull_meV_per_atom": 38, "band_gap_eV": 0.32, "band_gap_with_spin_orbit_eV": 0.3, "magnetic_order": "none"}, "notes_on_the_results": {"notes": ["With 1% less and more volume (steps of 0.01 in ln V), and the shape and atoms relaxed, the pressure changes by +0.38 and −0.36 GPa, which is a bulk modulus of 36.9 GPa. Each 1% of volume changes a by 0.29% and c by 0.41%.", "The r²SCAN+rVV10 gap changes by −68 meV when squeezed and by +67 meV when stretched, so dE/d ln V is 6.75 eV and dE/dP is −183.2 meV per GPa.", "The gap stays direct, so the least direct gap has nearly the same slope.", "The remaining notes are on the crystal's structure and ground state.", "In r²SCAN+rVV10, a gap as narrow as this crystal's is often half the real one, or less."]}, "run_times": {"this_property": ["r²SCAN+rVV10 relaxation in a fixed cell, 5 runs (15 atoms, 108 k-points): from 9 s (1 step) to 22 s (4 steps) on 16 vCPUs (AMD EPYC), summing to 72 s.", "r²SCAN+rVV10 single point with band energies, 3 runs (15 atoms, 4×4×4 k-mesh, bands at 15 k-points): 9 s each on 16 vCPUs (AMD EPYC), summing to 27 s.", "Together these used 26 vCPU-minutes."]}}